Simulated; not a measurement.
{"formula": "MgNi4Bi", "space_group": "F-43m", "property": "plasma frequency and Fermi velocity", "method": {"name": "r²SCAN", "program": "The DFT code and BoltzTraP2 26.3.1", "known_error": "In our tests on 28 metals, its plasma frequencies missed the measured ones by 13% in the median and were mostly too high, most of all in the magnets Fe and FeSn, at 1.7 and 2.6 times the measured."}, "notes": ["BoltzTraP2 interpolated the bands from 104 irreducible k-points. The sums over the Fermi surface are at 300 K, without spin–orbit coupling. The plasma frequency is Drude's, unscreened. All electrons are taken to have one mean free path λ, which isn't calculated. Correlations that make electrons heavier are left out."], "values": {"plasma_frequency_eV": 3.06, "rms_fermi_velocity_1e5_m_per_s": 2.4, "resistivity_times_mean_free_path_1e-16_ohm_m2": 13.1}, "structure": {"cell": {"a": 6.918}, "sites": [["Mg", "4a", 0, 0, 0], ["Ni", "16e", 0.6257, 0.6257, 0.6257], ["Bi", "4c", 0.25, 0.25, 0.25]], "relaxed_in": "r²SCAN", "starting_structure": "a calculated one from the Alexandria database"}, "ground_state": {"method": "r²SCAN", "program": "dft", "energy_above_hull_meV_per_atom": 144, "magnetic_order": "none"}, "notes_on_the_results": {"notes": ["On their own k-mesh, these sums have 0.86 states per eV and atom at the Fermi level."]}, "run_times": {"this_property": ["r²SCAN single point with band energies, 3 runs (6 atoms, 8×8×8 k-mesh): from 5 s (bands at 45 k-points) to 23 s (bands at 320 k-points) on 4 vCPUs, summing to 42 s.", "BoltzTraP2, band interpolation and Boltzmann transport, 2 runs (6 atoms, 6 bands): 5 s (45 irreducible k-points) and 5 s (104 irreducible k-points) on 4 vCPUs (AMD EPYC).", "Together these used 3.5 vCPU-minutes."]}}